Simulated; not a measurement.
{"formula": "FeCu6Zn12", "space_group": "R-3", "property": "electric field gradients and quadrupole couplings", "method": {"name": "r²SCAN", "program": "dft", "known_error": "In our tests on 74 crystals, none a known magnet or with a U, 83 quadrupole couplings lay typically 10% from the measured ones, but small ones can be far off, and in four salts with nearly degenerate d orbitals Fe's Mössbauer splittings were mostly 1.6 to 3 times too large."}, "notes": ["The gradients are for atoms at rest. Vzz is the tensor's principal value of largest size. A coupling is the size of eQVzz/h, for the isotope's tabulated quadrupole moment Q (Stone, IAEA, INDC(NDS)-0833, 2021). A site's number counts its element's sites in the structure's order.", "The remaining notes are on the crystal's structure and ground state.", "r²SCAN puts the magnetic metals Cr, Fe and Co too low in energy beside many of their compounds, so one that has been made can seem unstable, most of all where that element is among its competing phases.", "r²SCAN can give a metal moments that are too large, or that the real one lacks, and can choose the wrong order."], "caution": "Some of these results are doubtful; see the notes after them.", "values": {"sites": {"Fe": {"Vzz_1e21_V_per_m2": 1.72, "asymmetry": 0.34}, "Cu": {"Vzz_1e21_V_per_m2": 1.81, "asymmetry": 0.62, "isotope": "63Cu", "quadrupole_coupling_size_MHz": 9.65, "highest_NQR_line_MHz": 5.12}, "Zn1": {"Vzz_1e21_V_per_m2": -4.79, "asymmetry": 0.03, "isotope": "67Zn", "quadrupole_coupling_size_MHz": 14.1, "highest_NQR_line_MHz": 4.23}, "Zn2": {"Vzz_1e21_V_per_m2": 5.33, "asymmetry": 0.47, "isotope": "67Zn", "quadrupole_coupling_size_MHz": 15.7, "highest_NQR_line_MHz": 4.53}}}, "structure": {"cell": {"a": 8.868, "c": 11.044}, "sites": [["Fe", "3a", 0, 0, 0], ["Cu", "18f", 0.0244, 0.4363, 0.7025], ["Zn", "18f", 0.0324, 0.1863, 0.8132], ["Zn", "18f", 0.0612, 0.8454, 0.4132]], "relaxed_in": "r²SCAN", "starting_structure": "a calculated one from the Alexandria database"}, "ground_state": {"method": "r²SCAN", "program": "dft", "energy_above_hull_meV_per_atom": 50, "magnetic_order": "antiferromagnetic"}, "notes_on_the_results": {"notes": ["By Löwdin's projections, Cu's d orbitals hold 9.80 electrons, and dxy + dx²−y² − (dxz + dyz)/2 − dz² is −0.03, with z along the axis of Vzz. These counts move charge from anions to cations, so they compare only between sites with like neighbours, and to about 0.03 electron. A positive imbalance makes Vzz more positive, but uneven p orbitals, which aren't counted, often outweigh it.", "At Fe, Zn1 and Zn2, a coarser mesh of k-points may change the gradient by up to a quarter, or by 0.04 × 10²¹ V/m² where it is small.", "The gradients are those of the magnetic state, whose order, uneven filling of the orbitals or slight distortion can give a site a gradient or an asymmetry that the structure's symmetry forbids. Where it makes a site's atoms differ, the largest is given. Vzz runs from +1.75 to +1.81 at Cu and from −4.79 to −4.52 at Zn1. An NQR line leaves out the hyperfine field of that order, which would split it.", "The remaining notes are on the crystal's structure and ground state.", "In its magnetic order, a distortion strains the crystal by up to 0.3% and shifts atoms by up to 0.01 Å, which is averaged out in the structure that is given."]}, "run_times": {"this_property": ["r²SCAN single point with electric field gradients, 2 runs (38 atoms, spin-polarised): 4.6 min (100 k-points) and 8.5 min (192 k-points) on 16 vCPUs (Intel Xeon).", "r²SCAN single point (38 atoms, 216 k-points, spin-polarised): 7.3 min on 16 vCPUs (AMD EPYC).", "Together these used 5.5 vCPU-hours."]}}